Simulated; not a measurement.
{"formula": "KTaSiS5", "space_group": "P-1", "property": "refractive index and optical absorption", "method": {"name": "r²SCAN by independent particles, moved to HSE06's gap, without excitons, local fields, phonons or spin–orbit coupling", "program": "dft", "known_error": "In our tests on 54 crystals with direct gaps over 1.2 eV, it missed the refractive index measured below the gap by 3% on average, while Abbe numbers were about a quarter too high, and absorption near the edge was often only half the measured."}, "notes": ["The onsets share the error of HSE06's gap. In our tests on 150 semiconductors to which it gave 1 to 4 eV, HSE06 missed the measured gap by 0.3 eV on average, and was up to about 1 eV too narrow in ionic ones.", "The remaining notes are on the crystal's structure and ground state.", "The gap in r²SCAN is typically 20 to 30% too narrow, by our tests."], "structure": {"cell": {"a": 6.957, "b": 7.034, "c": 8.919, "alpha": 69.5, "beta": 79.5, "gamma": 74.7}, "sites": [["K", "2i", 0.0803, 0.3628, 0.3107], ["Ta", "2i", 0.2603, 0.9725, 0.9946], ["Si", "2i", 0.485, 0.6975, 0.38], ["S", "2i", 0.0672, 0.7632, 0.9714], ["S", "2i", 0.2082, 0.8759, 0.2973], ["S", "2i", 0.2704, 0.1566, 0.6979], ["S", "2i", 0.4304, 0.2484, 0.0063], ["S", "2i", 0.4465, 0.6114, 0.6395]], "relaxed_in": "r²SCAN", "starting_structure": "a guess, made by putting other elements into another crystal's structure, and relaxing or resizing it with learned potentials"}, "values": {"refractive_index_at_long_wavelengths": 2.57, "electronic_permittivity": 6.59, "refractive_index_at_589_nm": 2.5, "refractive_index_at_589_nm_by_polarisation": {"at 14° from a": 2.41, "at 22° from b": 2.52, "at 42° from c": 2.73}, "birefringence_at_long_wavelengths": 0.643, "birefringence_at_589_nm": 0.325, "abbe_number": null, "onset_of_direct_absorption_at_1_per_μm_eV": 1.62, "onset_above_band_gap_eV": 0.0, "onset_of_direct_absorption_at_10_per_μm_eV": 1.83, "direct_absorption_at_589_nm_per_μm": 12, "efficiency_of_an_ideal_solar_cell_0.5_μm_thick_by_direct_absorption_percent": 30.2}, "ground_state": {"method": "r²SCAN", "program": "dft", "energy_above_hull_meV_per_atom": 0, "magnetic_order": "none"}, "notes_on_the_results": {"notes": ["Every transition is moved up by 0.45 eV, which makes the least direct gap 1.62 eV, as in HSE06. That is also its band gap.", "The transition across r²SCAN's least direct gap, at Γ, is allowed: its Kane energy 2|p|²/m is 1.74 eV, as a mean over polarisations.", "Some polarisation reaches 1 per μm at 1.62 eV, and at 2.33 eV all of them do, a spread of 0.71 eV. The first polarisation lies at 7° from a and the last nearly perpendicular to the ab plane, 83° apart.", "Up to 9 eV, the mean ε₂, smoothed by 0.1 eV, has peaks of 3.9 at 2.0 eV, 6.8 at 3.2 eV, 6.3 at 6.4 eV and 6.2 at 7.2 eV.", "Light of 589 nm lies above the direct gap, so the index there is the real part of a complex one, which we haven't tested and which can change fast with the wavelength. The mean index doesn't rise from 656 nm to 486, where it is 2.97 and 2.72, so it has no Abbe number.", "Sunlight (AM1.5G) offers 24.9 mA/cm² above the band gap of 1.62 eV, of which a film 500 nm thick on a mirror, with no reflection at its front, absorbs 24.8. With only the radiative loss of a perfect absorber with that gap, a film's efficiency would be 30.2%."]}, "run_times": {"this_property": ["HSE06 single point with band energies (16 atoms, 48 k-points, bands at 5 k-points): 22 s on 32 vCPUs (Intel Xeon).", "r²SCAN single point with independent-particle optics (16 atoms, 48 k-points, 138 bands, k·p interpolation between the k-points): 2.4 min on 4 vCPUs (Intel Xeon).", "r²SCAN single point with independent-particle optics (16 atoms, 48 k-points, 1 k-point for the optics, 34 empty bands): 7 s on 16 vCPUs (AMD EPYC).", "Together these used 23 vCPU-minutes."]}}